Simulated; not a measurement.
{"material": "I4/mmm In(101) on Pnma SrCaSn(001)", "family": "metals on semiconductors and insulators", "design": {"substrate": "SrCaSn", "film": "In", "fit": 1}, "method": "One abrupt interface between two stoichiometric slabs in vacuum, at 0 K, with the film strained to the substrate. Indices are on the axes of each space group's standard setting. Each crystal was relaxed beforehand in r²SCAN+rVV10 in VASP. The learned potential PET-MAD ranked its faces and endings, and with D3 chose the arrangement, and but for magnetic metals and some other magnets set the film's thinning and inner displacements and each slab's far face, which DFT holds as they are. r²SCAN+rVV10 in our DFT code (PAW, 480 eV, dipole correction) relaxed up to 6 Å on each side of the interface, and the same atoms of each slab alone, for up to three pairs of endings. The values are those of the pair with the highest work of separation less the cost of its two cuts, which is the potential's less what the bare slabs gain in DFT. Band edges are those of the unstrained bulk crystals in HSE06, plus any spin–orbit shift from r²SCAN in VASP, lined up by the atoms' potentials in each slab's middle, and followed to the interface along any field there.", "check_against_measurements": {"summary": "The barriers were compared with published measurements on 249 pairs, whatever face was measured and with a pair's two barriers related by its measured gap, and were 0.45 eV off for electrons and 0.53 for holes (root mean square), with the largest misses on wide gaps. Their differences between two substrates under one metal beat predicting none, though for electrons only narrowly without the gaps of over 5 eV, but those between two metals on one substrate didn't: they were 0.44 eV off against 0.38, though 70% of those measured at 0.2 eV or more had the right sign. The works were compared with those of 62 pairs, mostly from liquid drops on ceramics or glass and then raised by 28% (the median by which the solid metals' calculated surface energies exceed their liquids' measured surface tensions), and were 0.76 J/m² too high on average, most of all on nitrides, SiC and diamond, and their differences were worse than predicting none (1.04 against 0.54 J/m²). The dipole is unchecked. Where two metals' barriers were calculated to differ by 0.65 eV or more, the measured difference was typically a third of that, so a ranking of metals is the calculation's, and may not hold in real contacts. The 25 electron barriers that were calculated at 0.6 eV or less, with 1.5 eV or more for holes, were 0.5 eV too low on average. About a fifth of the library was added after this comparison: most of its magnets, ordered alloys and semimetals, every crystal of over 24 atoms, and those with Pr, Nd or a noble gas. Eleven electron barriers with those metals, seven of them Cr's, were then 0.77 eV off, or 0.43 without Cr on BN, which was 2.2 eV too low. Three more were stopped unfinished.", "properties": {"electron barrier": {"bar": "missed, with an error in a change of substrate of 0.63 eV, against a bar of 0.40 and 1.31 for predicting no change", "least_change_taken_as_resolved": "0.65 eV"}, "hole barrier": {"bar": "missed, with an error in a change of substrate of 0.80 eV, against a bar of 0.40 and 1.71 for predicting no change", "least_change_taken_as_resolved": "0.8 eV"}}, "failed": {"a barrier's change between two metals on one substrate": "an error of 0.44 eV, against a bar of 0.40 and 0.38 for predicting no change", "work of separation": "an error in a change of 1.04 J/m², against a bar of 0.45 and 0.54 for predicting no change"}}, "warnings": ["Nothing tests how far the two crystals would react in time, or whether this interface could be grown. Other faces, endings or oxygen contents can give very different values."], "caution": "Some of these results are doubtful; see the notes after them.", "substrate": {"formula": "SrCaSn", "space_group": "Pnma", "face": "(001)", "cells_in_the_ending": 1, "outer_planes_before_relaxing": "Sr, Sn at 0.7 Å, Ca at 1.1 Å, Ca at 2.4 Å", "on_the_relaxed_bare_face": "each element's outermost atom lies at a depth of 0.0 Å for Sr, 0.7 Å for Sn and 0.9 Å for Ca", "hse06_gap_eV": 0.62, "r2scan_rvv10_gap_without_spin_orbit_coupling_eV": 0.57, "spin_orbit_coupling_included": true, "bare_ionisation_energy_eV": 2.74, "bare_electron_affinity_eV": 2.12}, "film": {"formula": "In", "space_group": "I4/mmm", "face": "(101)", "cells_in_the_ending": 1, "outer_planes_before_relaxing": "In, In at 2.7 Å", "note": "The lattice lengths are the unstrained crystal's, and the bare levels the strained film's.", "bare_work_function_eV": 3.97}, "fit": "9 cells of In(101) on 2 of SrCaSn(001), with [1-1-1] along [1-10], in 86.5 Å² and 105 atoms; the film is strained by +3.2% and −2.2% in the plane and −0.5% along its normal", "values": {"electron_barrier_eV": 0.48, "hole_barrier_eV": 0.14, "work_of_separation_J_per_m2": 1.2, "shortest_distance_across_A": 2.87, "interface_dipole_eV": 1.37}, "standard_errors": {}, "definitions": {"electron_barrier_eV": "The substrate's conduction edge less the Fermi level.", "hole_barrier_eV": "The Fermi level less the substrate's valence edge.", "work_of_separation_J_per_m2": "The energy to part the interface into two relaxed slabs, with the film still strained.", "shortest_distance_across_A": "The shortest distance between an atom of the substrate and one of the film.", "interface_dipole_eV": "How far joining raises the film's levels against the substrate's, from where a common vacuum level puts them."}, "search": ["the learned potential PET-MAD, with D3's dispersion, relaxed 32 placings, and has a work of separation of 1.21 J/m² for this one", "SrCaSn ends, before relaxing and in one cell of its face, in Sr, Sn at 0.7 Å, Ca at 1.1 Å, Ca at 2.4 Å"], "other_endings": [], "bonding": "shortest distance across 2.87 Å (In–Sn, the film's atom first); contacts within 1.17 times their covalent radii and 0.7 Å of both atoms' shortest: In–Sn 4.6 per nm² at 2.87–3.18 Å, In–Ca 8.1 per nm² at 3.34–3.71 Å, In–Sr 11.6 per nm² at 3.36–3.72 Å", "structure": {"cell_A": [[5.141, 8.417, 0.0], [-5.141, 8.417, 0.0], [0.0, 0.0, 50.4]], "symbols": "Sr Sn Ca Ca Sn Sr Sr Sn Ca Ca Sn Sr Sr Sn Ca Ca Sn Sr Sr Sn Ca Ca Sn Sr Sr Sn Ca Ca Sn Sr Sr Sn Ca Ca Sn Sr Sr Sn Ca Ca Sn Sr Sr Sn Ca Ca Sn Sr Sr Sn Ca Ca Sn Sr Sr Sn Ca Ca Sn Sr In In In In In In In In In In In In In In In In In In In In In In In In In In In In In In In In In In In In In In In In In In In In In", "substrate_atoms": 60, "positions_from_the_learned_potential_A": [[-1.28, 12.4, 7.51], [-3.85, 10.49, 8.24], [1.28, 7.35, 8.34], [-1.29, 9.6, 9.8], [3.85, 6.39, 10.07], [1.29, 4.06, 10.89], [1.29, 8.27, 12.14], [-1.29, 10.64, 12.87], [-1.29, 13.88, 13.24], [1.29, 2.95, 14.6], [1.29, 6.2, 14.98], [-1.29, 8.6, 15.67], [-1.29, 12.81, 16.98], [-3.86, 10.4, 17.67], [1.29, 7.16, 18.05], [-1.29, 9.67, 19.41], [3.86, 6.43, 19.78], [1.29, 4.03, 20.48], [1.29, 8.24, 21.78], [-1.29, 10.64, 22.48], [-1.29, 13.88, 22.85], [1.29, 2.95, 24.21], [1.29, 6.2, 24.58], [-1.24, 8.59, 25.37], [-1.29, 12.68, 26.55], [-3.86, 10.43, 27.28], [1.3, 7.31, 27.78], [-1.41, 9.56, 29.43], [-1.18, 14.67, 29.17], [1.24, 4.21, 29.91], [-1.28, 3.98, 7.51], [1.29, 10.49, 8.24], [-3.86, 7.35, 8.34], [3.86, 9.6, 9.8], [-1.29, 6.39, 10.07], [1.29, 12.48, 10.89], [-3.85, 8.27, 12.14], [-1.29, 2.22, 12.87], [-1.29, 5.46, 13.24], [1.29, 11.37, 14.6], [1.29, 14.61, 14.98], [3.86, 8.6, 15.67], [-1.29, 4.39, 16.98], [1.29, 10.4, 17.67], [-3.86, 7.16, 18.05], [3.86, 9.67, 19.41], [-1.29, 6.43, 19.78], [1.29, 12.44, 20.48], [-3.86, 8.24, 21.78], [-1.29, 2.22, 22.48], [-1.29, 5.46, 22.85], [1.29, 11.37, 24.21], [1.29, 14.61, 24.58], [3.8, 8.6, 25.33], [-1.28, 4.28, 26.51], [1.29, 10.38, 27.26], [-3.89, 7.26, 27.51], [3.96, 9.53, 29.33], [-1.41, 6.34, 29.03], [1.33, 12.43, 29.88], [2.58, 10.15, 42.89], [0.85, 11.05, 40.19], [2.54, 11.98, 37.58], [1.88, 10.07, 34.7], [2.93, 7.05, 31.79], [-0.84, 4.54, 42.89], [-2.58, 5.44, 40.19], [-0.89, 6.37, 37.58], [-1.07, 4.3, 35.06], [-1.37, 2.98, 32.17], [0.87, 7.34, 42.89], [-0.87, 8.25, 40.19], [0.82, 9.17, 37.58], [0.75, 7.19, 35.15], [1.38, 4.86, 33.31], [0.87, 12.95, 42.89], [-0.87, 13.86, 40.19], [0.82, 14.78, 37.58], [0.0, 12.37, 34.72], [1.35, 9.53, 31.62], [-2.56, 7.34, 42.89], [-4.29, 8.25, 40.19], [-2.6, 9.17, 37.58], [-2.9, 7.37, 35.11], [-3.12, 5.37, 32.99], [-0.84, 10.15, 42.89], [-2.58, 11.05, 40.19], [-0.89, 11.98, 37.58], [-1.03, 8.98, 33.41], [-0.37, 6.72, 31.68], [4.3, 7.34, 42.89], [2.56, 8.25, 40.19], [4.25, 9.17, 37.58], [3.89, 6.65, 34.65], [-1.31, 11.76, 32.02], [0.87, 1.73, 42.89], [-0.87, 2.63, 40.19], [0.82, 3.56, 37.58], [-0.3, 1.05, 34.55], [-3.88, 7.22, 30.85], [2.58, 4.54, 42.89], [0.85, 5.44, 40.19], [2.54, 6.37, 37.58], [-2.78, 10.95, 35.01], [-3.86, 9.9, 31.99]], "relaxed_positions_A": [[-1.28, 12.4, 7.51], [-3.85, 10.49, 8.24], [1.28, 7.35, 8.34], [-1.29, 9.6, 9.8], [3.85, 6.39, 10.07], [1.29, 4.06, 10.89], [1.29, 8.27, 12.14], [-1.29, 10.64, 12.87], [-1.29, 13.88, 13.24], [1.29, 2.95, 14.6], [1.29, 6.2, 14.98], [-1.29, 8.6, 15.67], [-1.29, 12.81, 16.98], [-3.86, 10.4, 17.67], [1.29, 7.16, 18.05], [-1.29, 9.67, 19.41], [3.86, 6.43, 19.78], [1.29, 4.03, 20.48], [1.29, 8.24, 21.78], [-1.29, 10.64, 22.48], [-1.29, 13.88, 22.85], [1.29, 2.95, 24.21], [1.29, 6.2, 24.58], [-1.25, 8.6, 25.33], [-1.29, 12.69, 26.52], [-3.86, 10.42, 27.27], [1.3, 7.29, 27.72], [-1.39, 9.58, 29.33], [-1.2, 14.68, 29.21], [1.23, 4.19, 29.91], [-1.28, 3.98, 7.51], [1.29, 10.49, 8.24], [-3.86, 7.35, 8.34], [3.86, 9.6, 9.8], [-1.29, 6.39, 10.07], [1.29, 12.48, 10.89], [-3.85, 8.27, 12.14], [-1.29, 2.22, 12.87], [-1.29, 5.46, 13.24], [1.29, 11.37, 14.6], [1.29, 14.61, 14.98], [3.86, 8.6, 15.67], [-1.29, 4.39, 16.98], [1.29, 10.4, 17.67], [-3.86, 7.16, 18.05], [3.86, 9.67, 19.41], [-1.29, 6.43, 19.78], [1.29, 12.44, 20.48], [-3.86, 8.24, 21.78], [-1.29, 2.22, 22.48], [-1.29, 5.46, 22.85], [1.29, 11.37, 24.21], [1.29, 14.61, 24.58], [3.81, 8.61, 25.28], [-1.28, 4.28, 26.48], [1.29, 10.37, 27.25], [-3.9, 7.26, 27.52], [3.94, 9.54, 29.26], [-1.4, 6.34, 29.06], [1.34, 12.44, 29.87], [2.57, 10.16, 43.02], [0.83, 11.06, 40.32], [2.52, 11.99, 37.71], [1.87, 10.0, 34.73], [2.95, 7.0, 31.86], [-0.86, 4.54, 43.02], [-2.6, 5.45, 40.32], [-0.91, 6.37, 37.71], [-1.11, 4.36, 35.15], [-1.4, 2.88, 32.17], [0.85, 7.35, 43.02], [-0.88, 8.25, 40.32], [0.81, 9.18, 37.71], [0.71, 7.13, 35.24], [1.33, 4.73, 33.36], [0.85, 12.96, 43.02], [-0.88, 13.86, 40.32], [0.81, 14.79, 37.71], [0.09, 12.43, 34.86], [1.3, 9.53, 31.55], [-2.58, 7.35, 43.02], [-4.31, 8.25, 40.32], [-2.62, 9.18, 37.71], [-2.85, 7.35, 35.22], [-3.07, 5.36, 32.97], [-0.86, 10.16, 43.02], [-2.6, 11.06, 40.32], [-0.91, 11.99, 37.71], [-1.11, 8.92, 33.44], [-0.21, 6.82, 31.62], [4.28, 7.35, 43.02], [2.54, 8.25, 40.32], [4.23, 9.18, 37.71], [3.87, 6.72, 34.82], [-1.25, 11.69, 32.08], [0.85, 1.74, 43.02], [-0.88, 2.64, 40.32], [0.81, 3.57, 37.71], [-0.22, 1.09, 34.55], [-3.86, 7.24, 30.86], [2.57, 4.54, 43.02], [0.83, 5.45, 40.32], [2.52, 6.37, 37.71], [-2.69, 10.95, 35.14], [-3.83, 9.92, 31.96]], "largest_force_eV_per_A": 0.03}, "notes_on_the_results": {"known_limit": "Against measurements of liquid metals on crystals with a gap, this method's works of separation did worse than predicting no change. They are those of ideal, clean faces, and can be many times the measured ones, above all on diamond, SiC and nitrides. ", "warnings": ["The joined cell has rearranged, moving an atom of In in In by 2.2 Å, and another search could end elsewhere.", "The calculated cell of In differs in shape from its measured one by over 5%, so the fit and the strains may not be the real crystal's.", "In the joined cell, through much of the slab of In, some distances between neighbours have changed by about 0.5 Å beyond any strain, so it may no longer have the structure that is named."]}, "run_times": ["structure search with the learned potential PET-MAD and D3 (105 atoms): 169 s on 16 vCPUs (AMD EPYC).", "r²SCAN+rVV10 potentials and edges of a bulk crystal in our DFT code (12 atoms): 11 s on 16 vCPUs (AMD EPYC).", "HSE06 band edges of a bulk crystal in our DFT code (12 atoms): 14 s on 16 vCPUs (AMD EPYC).", "r²SCAN+rVV10 relaxation of a slab in our DFT code, 3 runs (45 to 105 atoms): 82 to 488 s each on 16 vCPUs (Intel Xeon).", "r²SCAN+rVV10 single point of a slab in our DFT code (105 atoms): 146 s on 60 vCPUs (Intel Xeon).", "r²SCAN+rVV10 single point of a slab in our DFT code, 2 runs (45 to 60 atoms): 60 to 81 s each on 16 vCPUs (Intel Xeon)."]}